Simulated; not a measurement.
{"formula": "GdYN2", "space_group": "R-3m", "property": "relaxed structure and formation energy", "method": {"name": "r²SCAN", "program": "dft", "known_error": "On compounds other than oxides and halides in our tests, it missed measured formation enthalpies by 0.06 eV per atom and volumes by 1.6% on average. Its competing phases and elements may have used any of our builds. Put on one zero, their energies agreed within 0.13 meV per atom in nine of ten, but about one magnetic run in fifty ended in another state."}, "notes": ["A learned potential took the relaxation's first steps, and DFT finished it. No distortion of lower symmetry was looked for, except any that an order of spins or orbitals brings, so the crystal may be unstable against one.", "The hull is built from a list of measured and predicted phases of these elements, in the same method. Most of those were relaxed by a learned potential and then loosely by DFT, which in a few left the potential's cell as it was.", "In our tests the cohesive energies of 22 transition metals missed by 0.4 eV per atom on average, and a compound carries its elements' errors in proportion.", "The formation energy is relative to ferromagnetic hcp Gd, hcp Y (ferromagnetic in r²SCAN, unlike the real metal; the moments lower that metal by about 40 meV per Y atom) and N₂ molecules.", "r²SCAN can choose the wrong magnetic order in a metal."], "caution": "Some of these results are doubtful; see the notes after them.", "structure": {"cell": {"a": 3.489, "c": 17.107}, "sites": [["Gd", "3a", 0, 0, 0], ["Y", "3b", 0, 0, 0.5], ["N", "6c", 0, 0, 0.2489]], "relaxed_in": "r²SCAN", "before_relaxation": {"source": "a calculated one from the Alexandria database", "space_group": "R-3m", "cell": {"a": 3.502, "c": 17.164}, "sites": [["Gd", "3a", 0, 0, 0], ["Y", "3b", 0, 0, 0.5], ["N", "6c", 0, 0, 0.2492]]}}, "values": {"formation_energy_eV_per_atom": -1.866, "energy_above_hull_meV_per_atom": 3, "cohesive_energy_eV_per_atom": 6.3, "band_gap_eV": 0.0, "states_at_fermi_level_per_eV_per_atom": 0.006, "unenhanced_sommerfeld_coefficient_mJ_per_K2_per_mol_of_atoms": 0.015, "density_g_per_cm3": 7.57, "volume_Å3_per_atom": 15.03, "magnetic_order": "ferromagnetic", "kind_of_order_is_decided_in_this_method": false, "net_moment_μB_per_formula_unit": 7.0, "dimensions_of_bonding": 3, "is_polar": false, "nearest_neighbours_Å": {"Y–N": 2.46, "Gd–N": 2.48}, "neighbours": {"Gd": "6 N at 2.48 Å, 6 Gd at 3.49 Å and 6 Y at 3.49 Å [GdN₆ octahedron]", "Y": "6 N at 2.46 Å, 6 Y at 3.49 Å and 6 Gd at 3.49 Å [YN₆ octahedron]", "N": "3 Y at 2.46 Å and 3 Gd at 2.48 Å"}, "lowest_mixture_of_other_formulas": [{"formula": "GdN", "space_group": "Fm-3m", "share_of_atoms": 0.5, "formation_energy_eV_per_atom": -1.779, "structure_is_from": "the Materials Project"}, {"formula": "YN", "space_group": "Fm-3m", "share_of_atoms": 0.5, "formation_energy_eV_per_atom": -1.959, "structure_is_from": "the Materials Project"}], "energy_above_that_mixture_meV_per_atom": 3}, "notes_on_the_results": {"notes": ["The states at the Fermi level are averaged over about 0.1 eV. The mesh of k-points doesn't resolve so few, so they and the Sommerfeld coefficient are only rough.", "Through its 6 N, Gd shares edges with 6 Gd and 6 Y, and corners with 6 Y. Through its 6 N, Y shares edges with 6 Gd and 6 Y, and corners with 6 Gd.", "Another structure of this formula, one from OQMD in space group P4/mmm, lies 2 meV per atom above the crystal, which counts as a tie, and has nearly the same volume.", "The magnetic order is undecided, since the lowest states are too close to rank with confidence.", "The gap depends on the order: in r²SCAN and on the same k-points, another state, with opposed spins and no net moment, has a gap of 0.43 eV.", "Any gap is under 0.05 eV, as the valence and conduction bands touch or nearly do.", "Its bands, in r²SCAN, touch or overlap only slightly, and that functional can close a real gap."]}, "run_times": {"relaxation_and_ground_state": ["The learned potential PET-OMat, first guess at the structure, which DFT may not use (4 atoms): 10 s on 4 vCPUs (AMD EPYC).", "r²SCAN single point, 5 runs (spin-polarised): from 5 s (4 atoms, 196 k-points) to 14 s (8 atoms, 432 k-points, light settings) on 4 vCPUs (Intel Xeon), summing to 50 s.", "r²SCAN single point, 7 runs (spin-polarised): from 10 s (8 atoms, 432 k-points, light settings) to 2.9 min (16 atoms, 1,200 k-points) on 16 vCPUs, summing to 5.8 min.", "r²SCAN relaxation (4 atoms, 338 k-points, spin-polarised, 6 steps): 10 s on 4 vCPUs (Intel Xeon).", "r²SCAN relaxation, 2 runs (4 atoms, spin-polarised, 4 steps): 27 s (4,800 k-points) and 34 s (4,000 k-points) on 16 vCPUs (Intel Xeon).", "r²SCAN single point with band energies, 4 runs (4 atoms, 4,800 k-points, spin-polarised): from 14 s (bands at 8 k-points) to 22 s (bands at 396 k-points) on 16 vCPUs (Intel Xeon), summing to 66 s.", "Together these used 2.2 vCPU-hours."]}}